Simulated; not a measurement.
{"step": "star-C4* → CCC* + C*", "abbreviations": {"star-C4": "three bare carbon atoms around a fourth, C4"}, "face": "Ru(10-15)", "about": "Part of a survey of atoms and small clusters of C, B, Si and P, some with N or O, which a precursor or co-reactant might leave in the thermal atomic layer deposition of Ru on itself. The slab was cut from the crystal at rev-vdW-DF2's lattice (a = 2.711, c = 4.276 Å), and is 7.2 Å thick, with its lowest 50% of atoms held. It has narrow (0001) terraces, between steps of both close-packed sorts. In rev-vdW-DF2's tests of this slab with Cl, CO and an adatom, a finer k-mesh than the energies' moved an energy of adsorption by up to 0.01 eV (0.6%), a wider cell (where the site was the same) by 0.01 eV (0.6%), and more held layers by 0.13 eV (7.0%), where the percentages are of those energies' mean size.", "method": "Plane-wave PAW DFT in our DFT code. rev-vdW-DF2 made the structures and vibrations, from starts that learned potentials proposed, and r²SCAN+rVV10, optB88-vdW and RPBE are single points on those structures. optB88-vdW is close kin to rev-vdW-DF2, so their agreement shows little, and RPBE has no dispersion, so it binds large fragments too weakly. A star marks what is adsorbed. Each fragment is alone in its cell on a clean face, where a film that grows is crowded and rough. Energies are electronic, with no zero-point energy unless they say so. The slab is Ru80, with its lowest 40 atoms held, in a cell of 1.35 nm² by 22.5 Å, with a dipole correction. Its k-mesh is 2×2 shifted for structures and 3×3 for energies, which are extrapolated from a Gaussian smearing of 0.2 eV. Each energy had a search for lower electronic states. rev-vdW-DF2's also tested for a magnet, and the other methods have spin only where it found one. Wavenumbers are with the slab held still, so by the reduced mass the stretch of a bond to one of its atoms is too low, by up to about half where that atom is much the lighter. Reactants and products are each at their lowest found, and apart, from runs that aren't among those timed here. Atoms count as bonded within 1.22 times the sum of their covalent radii plus 0.1 Å, and hollows of different stacking aren't told apart.", "search": "The learned potential PET-MAD began 18 scans and 40 guesses with the bonds half made, and refined the lowest, which it also tried at 24 other places. Another learned potential climbed from 32 copies of the lowest tops. DFT tried 2 of the lowest paths, and a lower one may exist. Moves between sites and conformers are taken to be faster than the step. One calculator jumped between all these structures, which is the likely cause of any warning on its trajectory's energy.", "known_errors": ["Against 15 barriers of small molecules on Ru, Rh, Ir and NiAl, derived from measurements (three are those of functionals that match molecular beams, one of them RPBE), the mean absolute error was 0.41 eV (46% of the mean size) in rev-vdW-DF2, 0.50 (55%) in r²SCAN+rVV10, 0.35 (39%) in optB88-vdW and 0.16 (18%) in RPBE. On average rev-vdW-DF2 put the 7 from the gas 0.56 eV (77%) too low, the 5 splittings on the surface 0.29 eV (31%) too low and the 3 recombinations 0.28 eV (22%) too high. In rev-vdW-DF2, 29 differences between them of over 0.2 eV (0.87 on average) were 58% off, and 86% had the right sign. So rev-vdW-DF2 missed our pass mark (0.2 eV and 25%, with differences under 50% off and 85% right in sign). RPBE met it. Trends between faces are barely tested. No measured case had a halogen, a precursor or a large ligand, or was on Mo or a silicide.", "No measured case had B, Si, P, a bare cluster or a C–C scission, and the error in an energy of formation grows with each atom.", "A random 162 steps were searched again on PET-MAD alone, about three times as hard and from another seed. In rev-vdW-DF2 its top was over 0.1 eV lower (about 14% of a typical barrier) in 24, and that much higher in 11. Only 10 of the lower ones were converged saddles that lead to the products, and those were at most 0.5 eV lower.", "As a test of the program alone, VASP made r²SCAN+rVV10 single points on the same structures for 1099 steps of smaller fragments without spin. Its barriers differed from our DFT code's by a mean 0.004 eV (0.6% of their mean size), and by at most 0.03."], "outcome": "The top is a saddle that was converged on DFT's forces, with a negative curvature along its mode. DFT relaxations from its two sides gave the structures before and after it. Those could stop at 0.05 eV/Å, so either may be a shelf and no true minimum.", "top_above_the_reactants_eV": {"rev-vdW-DF2": 0.38, "r²SCAN+rVV10": 0.39, "optB88-vdW": 0.46, "RPBE": 0.44, "range": "0.08 eV, 19% of their mean size (0.08 eV without RPBE)"}, "reaction_energy_eV": {"rev-vdW-DF2": -1.14, "r²SCAN+rVV10": -1.22, "optB88-vdW": -1.13, "RPBE": -1.13, "range": "0.09 eV, 8% of their mean size (0.09 eV without RPBE)", "signs": "agree"}, "rates": {"about": "By transition-state theory, at kT/h over the highest in free energy of the top and the two sides, with no tunnelling, diffusion or count of equivalent paths. Where two fragments meet, a constant is per site, and is to be multiplied by both coverages. The adsorbate's atoms vibrate harmonically on a rigid slab, with imaginary modes and those under 50 cm⁻¹ raised to that, which understates the entropy of what is loosely bound.", "°C": [200, 300, 400], "forward": {"rev-vdW-DF2_zero_point_change_to_the_top_eV": -0.06, "rev-vdW-DF2_prefactor_over_the_top_at_300_°C_per_s": "9.5e+12", "log10_rate_constant_per_s": {"rev-vdW-DF2": [9.5, 10.2, 10.7], "r²SCAN+rVV10": [9.5, 10.1, 10.6], "optB88-vdW": [8.6, 9.5, 10.0], "RPBE": [8.9, 9.7, 10.2], "range": [0.9, 0.7, 0.7], "range_without_RPBE": [0.9, 0.7, 0.7]}}, "backward": {"rev-vdW-DF2_zero_point_change_to_the_top_eV": -0.03, "rev-vdW-DF2_prefactor_over_the_top_at_300_°C_per_s": "4.8e+12", "log10_rate_constant_per_s": {"rev-vdW-DF2": [-3.2, -0.4, 1.5], "r²SCAN+rVV10": [-4.1, -1.1, 0.9], "optB88-vdW": [-4.0, -1.1, 1.0], "RPBE": [-3.8, -0.9, 1.2], "range": [0.9, 0.7, 0.6], "range_without_RPBE": [0.9, 0.7, 0.6]}}}, "in_rev-vdW-DF2": {"apart": {"star-C4*": "C to 2 Ru (×2); C to 4 Ru; C to 3 Ru", "C*": "C to 5 Ru", "CCC*": "C to 3 Ru (×2); C to 2 Ru"}, "along_the_path": {"before": {"eV_against_the_top_on_the_structures_mesh": -0.35, "parting_C2–C3_Å": 1.5, "bonded": "C to 4 Ru (×2); C to 2 Ru; C to 3 Ru"}, "top": {"eV_against_the_top_on_the_structures_mesh": 0.0, "parting_C2–C3_Å": 1.89, "bonded": "C to 4 Ru (×2); C to 2 Ru; C to 3 Ru"}, "after": {"eV_against_the_top_on_the_structures_mesh": -1.03, "parting_C2–C3_Å": 3.05, "bonded": "C to 2 Ru (×2); C to 5 Ru; C to 3 Ru"}}, "at_the_top": {"bonds_to_the_slab_Å": {"C1–Ru(s)": [2.01, 2.16, 2.19, 2.38], "C2–Ru(s)": [2.15, 2.34], "C3–Ru(s)": [1.98, 2.06, 2.09, 2.21], "C4–Ru(s)": [1.99, 2.02, 2.28]}, "own_bonds_Å": {"C1–C2": 1.43, "C2–C3": 1.89, "C2–C4": 1.42}, "bader_charge_e": -1.65, "bader_charges_e": {"C1": -0.47, "C2": -0.18, "C3": -0.59, "C4": -0.41}, "work_function_eV": {"clean": 4.87, "with_it": 5.0}, "d_band_centre_of_the_bonded_atoms_when_clean_eV": -1.45, "largest_move_of_a_slab_atom_Å": 0.15, "wavenumbers_cm-1": "368i 289 326 342 345 424 481 493 522 564 1007 1167", "structure_Å": "C1 0.00 0.00 0.22; C2 -0.74 1.16 0.62; C3 -0.19 2.85 -0.02; C4 -2.14 1.25 0.39; Ru(s) -0.88 1.37 -1.51; Ru(s) -0.59 -1.30 -1.40; Ru(s) 1.45 1.62 -0.06; Ru(s) 1.69 -1.04 -0.10; Ru(s) -1.18 4.07 -1.39; Ru(s) 1.12 4.34 -0.09; Ru(s) -3.33 2.48 -0.62; Ru(s) -3.05 -0.22 -0.65"}}, "run_times": ["a search for a fragment's poses with the learned potential PET-MAD (84 atoms): 689 s on 16 vCPUs (Intel Xeon).", "a search for a step's saddles with the learned potential PET-MAD (84 atoms): 747 s on 16 vCPUs (AMD EPYC).", "rev-vdW-DF2 search for a saddle and its ends in our DFT code, with the learned potential PET-MAD choosing the steps (84 atoms): 1,182 s on 16 vCPUs (Intel Xeon).", "rev-vdW-DF2 relaxation of a slab in our DFT code (80 atoms): 45 s on 16 vCPUs (AMD EPYC).", "rev-vdW-DF2 single point on a slab in our DFT code, with a search for lower electronic states, 3 runs (80 to 84 atoms): 29 to 651 s each on 16 vCPUs (AMD EPYC, Intel Xeon).", "r²SCAN+rVV10 single point on a slab in our DFT code, with a search for lower electronic states, 2 runs (80 to 84 atoms): 156 to 497 s each on 16 vCPUs (AMD EPYC, Intel Xeon).", "optB88-vdW single point on a slab in our DFT code, with a search for lower electronic states, 2 runs (80 to 84 atoms): 54 to 207 s each on 16 vCPUs (AMD EPYC, Intel Xeon).", "RPBE single point on a slab in our DFT code, with a search for lower electronic states, 2 runs (80 to 84 atoms): 37 to 67 s each on 16 vCPUs (AMD EPYC, Intel Xeon).", "searches for saddles and their ends with a learned potential, and not DFT (84 atoms): 19 s on one shared H100.", "rev-vdW-DF2 force constants of an adsorbate by finite differences in our DFT code (84 atoms): 679 s on 16 vCPUs (Intel Xeon)."]}